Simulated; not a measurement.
{"formula": "MgTiO3", "space_group": "R-3", "property": "a first look at the phonon spectrum and its stability", "method": {"name": "harmonic phonons in a learned potential, starting from the crystal as relaxed in r²SCAN", "program": "the learned potential PET-OMat", "settings": {"potential": "PET-OMat"}, "run_in": "PET-OMat", "by_quantity": ["standard entropy: PET-OMat, harmonic, on a structure that the potential relaxed and DFT didn't, at 298 K", "heat capacity: PET-OMat, harmonic, at constant volume, on a structure that the potential relaxed and DFT didn't, at 298 K", "highest phonon at Γ without LO–TO splitting: PET-OMat, harmonic, on a structure that the potential relaxed and DFT didn't"], "in_general": "The potential, and not DFT, relaxes the crystal. Force constants come from moving each atom in a supercell. A potential has no electric fields or spins, so the LO–TO splitting is missing. In PET-MAD, 14 of 217 non-magnetic crystals known at room temperature have imaginary modes, and nine in ten of the stable ones' entropies lie within 8% of measured ones (CRC Handbook; Robie and Hemingway, 1995). The potential gives the forces, and no DFT is run. Our own scripts relax the crystal, and find the force constants and frequencies at the calculated wavevectors. phonopy interpolates, and the scripts sum over its modes."}, "notes": ["Dispersion: every mode's frequency in cm⁻¹ along three lines from Γ, in the reciprocal axes of the conventional cell, up to the wave that doubles the primitive cell. A point with * is interpolated."], "structure": {"cell": {"a": 5.054, "c": 13.879}, "sites": [["Mg", "6c", 0, 0, 0.1454], ["Ti", "6c", 0, 0, 0.356], ["O", "18f", 0.0177, 0.3717, 0.92]], "relaxed_in": "r²SCAN", "starting_structure": "a measured one from the Crystallography Open Database"}, "values": {"has_no_imaginary_phonon_by_a_learned_potential": true, "lowest_optical_phonon_at_Γ_(negative_if_imaginary)_by_a_learned_potential_in_cm⁻¹": 212, "highest_phonon_at_Γ_without_the_LO_shift_by_a_learned_potential_in_cm⁻¹": 689, "lowest_phonon_among_the_waves_that_double_the_cell_(negative_if_imaginary)_by_a_learned_potential_in_cm⁻¹": 124, "most_imaginary_phonon_(negative_or_0_if_there_is_none)_by_a_learned_potential_in_cm⁻¹": 0, "top_of_the_phonon_spectrum_by_a_learned_potential_in_cm⁻¹": 762, "mean_phonon_frequency_by_a_learned_potential_in_cm⁻¹": 382, "ratio_of_the_lowest_phonon_gap's_upper_edge_to_its_lower_(1_if_there_is_no_gap)_by_a_learned_potential": 1, "zero-point_energy_by_a_learned_potential_in_meV_per_atom": 71.0, "vibrational_entropy_at_298_K_by_a_learned_potential_in_J/(K·mol_of_atoms)": 15.8, "harmonic_heat_capacity_at_298_K_by_a_learned_potential_in_J/(K·mol_of_atoms)": 18.7}, "notes_on_the_results": {"notes": ["Harmonic phonons in the learned potential PET-OMat, which learned PBE, from moving each atom in a supercell at least 10 Å across. The potential itself relaxed the crystal, to 10.55 Å³ per atom, and every value here is for that structure, which DFT didn't relax. The potential has no electric fields, so a polar insulator's LO–TO splitting is missing, and the top of its spectrum may be too low.", "Stability: no mode is imaginary at the wavevectors that were calculated, and the interpolation finds none between them, though it can miss a weak instability to a uniform strain.", "At Γ the optical modes are at 212, 250 (×2), 268 (×2), 287, 294, 304 (×2), 307 (×2), 334 (×2), 374, 390, 418 (×2), 464 (×2), 464, 481, 526 (×2), 625 (×2), 685 and 689 cm⁻¹. The whole spectrum's top is 762 cm⁻¹.", "On the zone's boundary, where a wave doubles the cell, the lowest mode at each point is 124 cm⁻¹ at q = (0, 1/2, 1), 128 cm⁻¹ at q = (1/2, 0, 1/2) and 132 cm⁻¹ at q = (0, 0, 3/2). The softest has 74% of its kinetic energy on Ti and 17% on O. Ti moves furthest. Here q is in the reciprocal axes of the conventional cell.", "The spectrum has no gap wider than 6 cm⁻¹.", "The mean frequency is 382 cm⁻¹. By element it is 298 for Mg, 315 for Ti and 432 for O. At 298 K the root-mean-square displacement along one axis, averaged over all directions, is 0.075 Å for Mg, 0.063 Å for Ti and 0.073 Å for O.", "The zero-point energy is 71.0 meV per atom, and the vibrational free energy, with it, is 52 meV per atom at 298 K, −23 at 600 K and −177 at 1000 K. At 298 K the entropy is 15.8 and the heat capacity at constant volume 18.7 J/(K·mol of atoms), which is 75% of 3R. These leave out anharmonicity, thermal expansion and any part of the electrons or spins.", "Along (ζ, 0, 0), ζ = 0: 0 (×3), 212, 250 (×2), 268 (×2), 287, 294, 304 (×2), 307 (×2), 334 (×2), 374, 390, 418 (×2), 464 (×2), 464, 481, 526 (×2), 625 (×2), 685, 689; ζ = 3/4*: 108, 151, 180, 198, 215, 226, 242, 265, 276, 289, 291, 304, 319, 342, 344, 357, 373, 388, 412, 425, 439, 452, 488, 535, 564, 581, 620, 636, 681, 756; ζ = 3/2: 124, 175, 187, 196, 212, 240, 243, 252, 269, 284, 285, 297, 326, 331, 347, 355, 380, 388, 395, 410, 442, 451, 489, 506, 589, 608, 626, 663, 710, 734.", "Along (ζ, ζ, 0), ζ = 0: as above; ζ = 1/3*: 147, 175, 181, 192, 213, 223, 251, 262, 274, 284, 299, 323, 328, 333, 342, 349, 370, 389, 396, 405, 438, 453, 465, 499, 572, 600, 645, 679, 731, 736; ζ = 1/2: 124, 175, 187, 196, 212, 240, 243, 252, 269, 284, 285, 297, 326, 331, 347, 355, 380, 388, 395, 410, 442, 451, 489, 506, 589, 608, 626, 663, 710, 734.", "Along (0, 0, ζ), ζ = 0: as above; ζ = 3/4*: 83 (×2), 132, 211, 213 (×2), 263 (×2), 277, 298 (×2), 327 (×2), 328, 355 (×2), 358, 400, 406 (×2), 465 (×2), 475, 531, 543 (×2), 612 (×2), 674, 730; ζ = 3/2: 132 (×2), 176 (×2), 213, 216, 259 (×2), 263, 301, 307 (×2), 350 (×2), 354, 354 (×2), 390 (×2), 418, 466 (×2), 486, 577 (×2), 578, 583 (×2), 694, 747."]}, "run_times": {"this_calculation": ["The learned potential PET-OMat, relaxation, and finite-displacement phonons in a supercell (80 atoms, 60 displacements): 18 s on 4 vCPUs (AMD EPYC).", "phonopy, phonon spectrum and thermal properties from given force constants (10 atoms): 2 s on 4 vCPUs (AMD EPYC).", "phonopy, phonon dispersion from given force constants (10 atoms): 2 s on 4 vCPUs (AMD EPYC).", "Together these used 88 vCPU-seconds."]}}